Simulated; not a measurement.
{"formula": "MgP3O9", "space_group": "Cc", "property": "magnetic ground state among collinear orders", "method": {"name": "r²SCAN", "program": "dft", "known_error": "On insulators without a U in our tests, it told rightly whether a magnet has a net moment or is an antiferromagnet in 124 of 135, missed measured ordered moments by 0.4 μB on average, and gave an order to 9 of 22 that really have none. Its competing phases and elements may have used any of our builds. Put on one zero, their energies agreed within 0.13 meV per atom in nine of ten, but about one magnetic run in fifty ended in another state."}, "notes": ["The moments are spins alone, and a site's is that within a sphere whose radius is about 0.4 of its atom's shortest bond.", "A label such as O1 counts that element's sites, in the structure's order."], "caution": "Some of these results are doubtful; see the notes after them.", "structure": {"cell": {"a": 13.363, "b": 6.677, "c": 9.548, "beta": 129.13}, "sites": [["Mg", "4a", 0, 0.2237, 0], ["P", "4a", 0.138, 0.4147, 0.8259], ["P", "4a", 0.2653, 0.0817, 0.7783], ["P", "4a", 0.3607, 0.4034, 0.6723], ["O", "4a", 0.0462, 0.3297, 0.8459], ["O", "4a", 0.0825, 0.4941, 0.1444], ["O", "4a", 0.1456, 0.0146, 0.1213], ["O", "4a", 0.2257, 0.4183, 0.4703], ["O", "4a", 0.2426, 0.2501, 0.8723], ["O", "4a", 0.3408, 0.1855, 0.7232], ["O", "4a", 0.3558, 0.0696, 0.424], ["O", "4a", 0.3629, 0.4448, 0.2875], ["O", "4a", 0.4684, 0.3861, 0.6674]], "relaxed_in": "r²SCAN", "starting_structure": "a calculated one from the Alexandria database"}, "values": {"magnetic_order": "ferromagnetic", "kind_of_order_is_decided_in_this_method": false, "net_moment_μB_per_formula_unit": 1.0, "magnetisation_T": 0.071, "site_moments_μB": {"O1": 0.04, "O2": 0.24, "O3": 0.12, "O7": 0.3}, "list_of_orders": [{"order": "parallel spins", "energy_meV_per_magnetic_atom": 0}, {"order": "spins opposed in half of the O2–O7 pairs at 4.02 Å and none of the O2–O2 pairs at 4.77 Å", "energy_meV_per_magnetic_atom": 0.6}, {"order": "spins opposed in half of the O2–O7 pairs at 4.02 Å and half of the O2–O2 pairs at 4.77 Å", "energy_meV_per_magnetic_atom": 0.6}]}, "ground_state": {"method": "r²SCAN", "program": "dft", "energy_above_hull_meV_per_atom": 100}, "notes_on_the_results": {"notes": ["By their coarse meshes of k-points, the list's energies can be several meV off.", "The magnetic order is undecided, since the lowest states are too close to rank with confidence. One of them has opposed spins and no net moment, and the values are for another.", "This is the lowest state found from 13 collinear starts. The list's distances and energies, per magnetic atom, are from rougher runs with fewer k-points, on the structure relaxed from parallel spins. With the full k-points, and relaxed only where that promised a gain, the best other state lies 0.6 meV per magnetic atom higher. The gap depends on the order: in r²SCAN and on the same k-points, another state, with opposed spins and no net moment, has a gap that is 0.05 eV wider. The list leaves out further states, from +0.7 up. The atoms that count as magnetic here are 2/9 of the O.", "Where a spin is spread over several atoms, as here, the gap in r²SCAN was typically about half of HSE06's in our tests."]}}